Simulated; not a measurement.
{"formula": "KTlO2", "space_group": "R-3m", "property": "point defect", "of": {"defect": "interstitial K"}, "method": {"name": "r²SCAN supercell at one k-point, searched from several starting structures in PBEsol, relaxed in VASP, given its energies by single points in our DFT code, corrected for its size, and set against HSE06's band edges", "program": "VASP 6.6.1 for the supercells' structures, with our DFT code for their energies, our DFT code for the band edges and the permittivity, and pydefect 0.10.1 for the correction", "known_error": "This sort of defect wasn't checked systematically, but donors' levels deeper than 0.1 eV were 0.4 eV from measured ones on average, and anion vacancies' 0.6 eV; formation energies were 0.5 eV off for Schottky and Frenkel pairs, nearly all in halides, and a like calculation of neutral oxygen vacancies was 0.8 eV off. All those tests but the oxygen vacancies' had VASP's energies for the supercells, and not our DFT code's. The cells weren't relaxed again in our DFT code, which would usually change the energies only slightly."}, "notes": ["Charges from +1 to −1 were calculated, in a supercell of 64 atoms whose images lie 10.0 Å apart. There, at one mean-value k-point, away from Γ, VASP relaxed six defect structures with PBEsol, and then, with r²SCAN, the best at each charge that the defect held. A relaxation stops, often at its first step in the second functional, once it is predicted to gain under 4 meV more in the first or 8 meV in the second, and that gain is counted. One that runs out of steps may have up to 50 meV left. The size correction (after Kumagai and Oba) uses a static permittivity of 7.9 to 15.1 by axis.", "O₂ is taken as no richer than at 1000 K and 1 bar, and all else is at 0 K.", "Only its likeliest places were calculated, so a lower one may have been missed. Only the nearest neighbours are listed, so longer bonds may be left out.", "The remaining notes are on the crystal's structure and ground state.", "The gap in r²SCAN is typically 20 to 30% too narrow, by our tests."], "structure": {"cell": {"a": 3.449, "c": 18.302}, "sites": [["K", "3a", 0, 0, 0], ["Tl", "3b", 0, 0, 0.5], ["O", "6c", 0, 0, 0.232]], "relaxed_in": "r²SCAN", "starting_structure": "a calculated one from the Materials Project"}, "values": {"host_band_gap_eV": 2.08, "stable_charges": [1, 0], "transition_levels": [{"charges": "+1/0", "above_valence_band_eV": 2.05, "below_conduction_band_eV": 0.03, "kind": "shallow donor"}], "formation_energy_with_fermi_level_at_valence_band_top_eV": {"+1": 1.0, "0": 3.05}, "formation_energy_with_fermi_level_in_mid_gap_eV": 2.04, "growth_for_these_energies": {"favours_the_defect": "most", "chemical_potentials_from_elements_at_0_K_eV": {"K": -1.27}, "in_equilibrium_with": ["solid K₃TlO₃ (structure by analogy)", "solid KTlO from the Materials Project"]}, "opposite_growth": {"chemical_potentials_from_elements_at_0_K_eV": {"K": -2.08}, "in_equilibrium_with": ["O₂ gas at 1000 K and 1 bar", "solid Tl₄O₃ from the Materials Project"], "adds_to_formation_energy_eV": 0.81}}, "ground_state": {"method": "r²SCAN", "program": "our DFT code", "energy_above_hull_meV_per_atom": 0, "magnetic_order": "none"}, "notes_on_the_results": {"notes": ["Aligned by the mean electrostatic potential, HSE06's valence-band top lies 0.64 eV below r²SCAN's, and its conduction-band bottom 0.15 eV above r²SCAN's, whose gap is 1.29 eV with the supercell's settings. These values leave out spin–orbit coupling, which narrows the ground state's gap by 0.05 eV. Unless it is said below, a deep level stays put while those edges move, so its depth changes by that edge's shift.", "The formation energies and levels are from single points in our DFT code with r²SCAN, at the same k-point, on the structures that VASP relaxed: the perfect cell's and the defect's at a charge of +1. The elements' energies are our DFT code's too, as the chemical potentials are. The structures, the spins, the orbitals that decide which states count and the band masses are VASP's. So are r²SCAN's own gap and band edges above.", "The level (+1/0) is shallow: no deeper state of its electron was found by a search that began in PBEsol, and a hydrogen-like model with a calculated band mass of 0.32 free-electron masses binds it by roughly 0.03 eV.", "At a charge of +1, it has 4 O at 2.41 to 2.48 Å, 3 K at 2.65 Å and 1 Tl at 2.90 Å.", "From its element at 0 K, whatever else that would form, it costs 1.27 eV less."]}, "run_times": {"this_property": ["Our DFT code, r²SCAN single point (4 atoms, 196 k-points): 5 s on 4 vCPUs (AMD EPYC).", "Our DFT code, HSE06 single point (4 atoms, 256 k-points): 10 s on 16 vCPUs (AMD EPYC).", "Our DFT code, r²SCAN single point with band energies (4 atoms, 432 k-points, bands at 4 k-points): 5 s on 4 vCPUs (AMD EPYC).", "Our DFT code, r²SCAN DFPT Γ-point phonons, permittivity and Born charges with their ground state (4 atoms, 432 k-points, further k-points of its own for the field's response): 13 s on 16 vCPUs (AMD EPYC).", "pydefect, finite-size charge corrections, 9 runs: 2 s each on 4 vCPUs (Intel Xeon), summing to 18 s.", "Our DFT code, r²SCAN single point, 2 runs (1 k-point): 24 s (65 atoms, charged cell) and 28 s (64 atoms) on 4 vCPUs (Intel Xeon).", "Its runs, timed or not, include those on the perfect crystal, and any on an element, but not those behind its hull of competing phases."]}}